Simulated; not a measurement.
{"formula": "CaMnN2", "space_group": "Pnma", "property": "a calculation that gave no result", "of": {"calculation": "the phonons' Boltzmann equation", "settings": {"functional": "r2SCAN", "temperature": 300, "grain": 100}}, "method": {"name": "the phonons' Boltzmann equation, for the crystal as relaxed in r²SCAN", "program": "dft"}, "notes": ["The remaining notes are on the crystal's structure and ground state.", "r²SCAN can give a metal moments that are too large, or that the real one lacks, and can choose the wrong order."], "caution": "The crystal's structure or ground state is in some doubt; see the notes after the results.", "structure": {"cell": {"a": 5.586, "b": 3.202, "c": 11.373}, "sites": [["Ca", "4c", 0.0604, 0.25, 0.1605], ["Mn", "4c", 0.38, 0.25, 0.9401], ["N", "4c", 0.2133, 0.25, 0.5182], ["N", "4c", 0.2693, 0.25, 0.8025]], "relaxed_in": "r²SCAN", "starting_structure": "a calculated one from the Alexandria database"}, "ground_state": {"method": "r²SCAN", "program": "dft", "energy_above_hull_meV_per_atom": 104, "magnetic_order": "antiferromagnetic"}, "notes_on_the_results": {"notes": ["The conductivity isn't settled, since in 2 of the first 2 pairs of displaced supercells the electrons settled with other magnetic moments than the crystal's at rest. The supercells have other k-points and another smearing than the ground state, which can change a metal's moments too.", "The remaining notes are on the crystal's structure and ground state.", "Another structure of this formula, one built by analogy with a form of MgMnN₂, in space group R-3m, lies 86 meV per atom below the crystal.", "Without a U, r²SCAN may turn an insulating nitride with moments into a metal: in our tests HSE06 opened a gap of over 0.3 eV in 12 of 40 such metals."]}, "run_times": {"this_calculation": ["Drawing of randomly displaced supercells: 2 s on 4 vCPUs (AMD EPYC).", "r²SCAN single point, 4 runs (spin-polarised): from 46 s (48 atoms, 36 k-points) to 90 s (80 atoms, 18 k-points) on 16 vCPUs (AMD EPYC), summing to 5.0 min.", "Together these used 81 vCPU-minutes."]}}